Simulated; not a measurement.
{"step": "Hf(N(CH3)2)* → Hf(CH3NCH2)* + H*", "face": "HfSi(210)", "about": "Part of a network of reactions for the thermal atomic layer deposition of HfSi on itself. The slab was cut from the crystal at rev-vdW-DF2's lattice (a = 6.878, b = 3.778, c = 5.234 Å), and is 6.0 Å thick, with its lowest 42% of atoms held and Si outermost. In rev-vdW-DF2 it had the lowest surface energy of 39 endings of 9 low-index faces that aren't polar, each in its smallest cell, at chemical potentials midway between those of the film's equilibria with its two neighbouring solids. In rev-vdW-DF2's tests of this slab with Cl, CO and an adatom, a finer k-mesh than the energies' moved an energy of adsorption by up to 0.004 eV (0.2%), a wider cell (where the site was the same) by 0.009 eV (0.5%), and more held layers by 0.07 eV (4.1%), where the percentages are of those energies' mean size.", "method": "Plane-wave PAW DFT in our DFT code. rev-vdW-DF2 made the structures and vibrations, from starts that learned potentials proposed, and r²SCAN+rVV10, optB88-vdW and RPBE are single points on those structures. optB88-vdW is close kin to rev-vdW-DF2, so their agreement shows little, and RPBE has no dispersion, so it binds large fragments too weakly. A star marks what is adsorbed. Each fragment is alone in its cell on a clean face, where a film that grows is crowded and rough. Energies are electronic, with no zero-point energy unless they say so. The slab is Hf24Si24, with its lowest 20 atoms held, in a cell of 1.07 nm² by 25 Å, with a dipole correction. Its k-mesh is 2×2 shifted for structures and 3×3 for energies, which are extrapolated from a Gaussian smearing of 0.2 eV. Each energy had a search for lower electronic states. rev-vdW-DF2's also tested for a magnet, and the other methods have spin only where it found one. Wavenumbers are with the slab held still, so by the reduced mass the stretch of a bond to one of its atoms is too low, by up to about half where that atom is much the lighter. Reactants and products are each at their lowest found, and apart, from runs that aren't among those timed here. Atoms count as bonded within 1.22 times the sum of their covalent radii plus 0.1 Å, and hollows of different stacking aren't told apart.", "search": "The learned potential PET-MAD began 18 scans and 40 guesses with the bonds half made, and refined the lowest, which it also tried at 24 other places. Another learned potential climbed from 32 copies of the lowest tops. DFT tried 4 of the lowest paths, and a lower one may exist. Moves between sites and conformers are taken to be faster than the step. One calculator jumped between all these structures, which is the likely cause of any warning on its trajectory's energy.", "known_errors": ["Against 15 barriers of small molecules on Ru, Rh, Ir and NiAl, derived from measurements (three are those of functionals that match molecular beams, one of them RPBE), the mean absolute error was 0.41 eV (46% of the mean size) in rev-vdW-DF2, 0.50 (55%) in r²SCAN+rVV10, 0.35 (39%) in optB88-vdW and 0.16 (18%) in RPBE. On average rev-vdW-DF2 put the 7 from the gas 0.56 eV (77%) too low, the 5 splittings on the surface 0.29 eV (31%) too low and the 3 recombinations 0.28 eV (22%) too high. In rev-vdW-DF2, 29 differences between them of over 0.2 eV (0.87 on average) were 58% off, and 86% had the right sign. So rev-vdW-DF2 missed our pass mark (0.2 eV and 25%, with differences under 50% off and 85% right in sign). RPBE met it. Trends between faces are barely tested. No measured case had a halogen, a precursor or a large ligand, or was on Mo or a silicide.", "In all 26 whole reactions that were checked against tabulated enthalpies (of metal halides, carbonyls and RuO₄), all four methods put the way from the gaseous precursor to the film too far uphill, by a mean 1.6 to 1.9 eV a molecule (47% to 57% of the mean size). Their spread doesn't show this error, and how it's shared among the steps is unknown.", "A random 162 steps were searched again on PET-MAD alone, about three times as hard and from another seed. In rev-vdW-DF2 its top was over 0.1 eV lower (about 14% of a typical barrier) in 24, and that much higher in 11. Only 10 of the lower ones were converged saddles that lead to the products, and those were at most 0.5 eV lower.", "As a test of the program alone, VASP made r²SCAN+rVV10 single points on the same structures for 1099 steps of smaller fragments without spin. Its barriers differed from our DFT code's by a mean 0.004 eV (0.6% of their mean size), and by at most 0.03."], "outcome": "The top is a saddle that was converged on DFT's forces, with a negative curvature along its mode. DFT relaxations from its two sides gave the structures before and after it. Those could stop at 0.05 eV/Å, so either may be a shelf and no true minimum.", "top_above_the_reactants_eV": {"rev-vdW-DF2": 0.85, "r²SCAN+rVV10": 0.9, "optB88-vdW": 0.85, "RPBE": 0.59, "range": "0.31 eV, 39% of their mean size (0.05 eV without RPBE)"}, "reaction_energy_eV": {"rev-vdW-DF2": 0.21, "r²SCAN+rVV10": 0.22, "optB88-vdW": 0.23, "RPBE": 0.03, "range": "0.20 eV, 116% of their mean size (0.02 eV without RPBE)", "signs": "too near zero to tell"}, "rates": {"about": "By transition-state theory, at kT/h over the highest in free energy of the top and the two sides, with no tunnelling, diffusion or count of equivalent paths. Where two fragments meet, a constant is per site, and is to be multiplied by both coverages. The adsorbate's atoms vibrate harmonically on a rigid slab, with imaginary modes and those under 50 cm⁻¹ raised to that, which understates the entropy of what is loosely bound.", "°C": [200, 300, 400], "forward": {"rev-vdW-DF2_zero_point_change_to_the_top_eV": -0.15, "rev-vdW-DF2_prefactor_over_the_top_at_300_°C_per_s": "5.3e+13", "log10_rate_constant_per_s": {"rev-vdW-DF2": [6.1, 7.5, 8.5], "r²SCAN+rVV10": [5.6, 7.1, 8.1], "optB88-vdW": [6.2, 7.6, 8.5], "RPBE": [8.9, 9.8, 10.5], "range": [3.3, 2.7, 2.4], "range_without_RPBE": [0.6, 0.5, 0.4]}}, "backward": {"rev-vdW-DF2_zero_point_change_to_the_top_eV": 0.0, "rev-vdW-DF2_prefactor_over_the_top_at_300_°C_per_s": "2.0e+13", "log10_rate_constant_per_s": {"rev-vdW-DF2": [6.4, 7.7, 8.6], "r²SCAN+rVV10": [5.9, 7.3, 8.2], "optB88-vdW": [6.6, 7.9, 8.7], "RPBE": [7.3, 8.4, 9.1], "range": [1.4, 1.1, 0.9], "range_without_RPBE": [0.7, 0.6, 0.5]}}}, "in_rev-vdW-DF2": {"apart": {"Hf(N(CH3)2)*": "Hf to 3 Hf and 2 Si; N to 1 Hf", "Hf(CH3NCH2)*": "Hf to 4 Hf and 2 Si; C to 1 Hf; H to 1 Hf", "H*": "H to 2 Hf"}, "along_the_path": {"before": {"eV_against_the_top_on_the_structures_mesh": -0.64, "parting_C2–H5_Å": 1.11, "bonded": "Hf to 3 Hf and 2 Si"}, "top": {"eV_against_the_top_on_the_structures_mesh": 0.0, "parting_C2–H5_Å": 1.64, "bonded": "Hf to 4 Hf and 2 Si; H to 1 Hf"}, "after": {"eV_against_the_top_on_the_structures_mesh": -1.2, "parting_C2–H5_Å": 4.0, "bonded": "Hf to 4 Hf and 2 Si; H to 1 Hf; N to 1 Hf"}}, "at_the_top": {"bonds_to_the_slab_Å": {"Hf1–Si(s)": [2.56, 2.85], "Hf1–Hf(s)": [3.13, 3.17, 3.21, 3.77], "H5–Hf(s)": [2.15]}, "own_bonds_Å": {"Hf1–C2": 2.44, "Hf1–H5": 1.97, "Hf1–N6": 2.14, "C2–N6": 1.36, "N6–C7": 1.46}, "bader_charge_e": 0.45, "bader_charges_e": {"Hf1": 1.19, "C2": 0.35, "N6": -1.17, "C7": 0.33}, "work_function_eV": {"clean": 4.4, "with_it": 3.69}, "d_band_centre_of_the_bonded_atoms_when_clean_eV": 1.42, "largest_move_of_a_slab_atom_Å": 0.42, "wavenumbers_cm-1": "575i 40 56 66 88 129 132 167 190 309 378 439 534 878 932 1060 1076 1105 1192 1287 1385 1395 1430 1436 1454 2890 2919 2945 3007 3015", "structure_Å": "Hf1 0.00 0.00 1.42; C2 -0.17 1.67 3.19; H3 -1.11 1.28 3.60; H4 -0.04 2.76 3.29; H5 -0.79 1.78 1.67; N6 0.91 0.85 3.16; C7 2.24 1.43 3.37; H8 3.00 0.77 2.93; H9 2.32 2.43 2.91; H10 2.43 1.52 4.46; Si(s) -0.37 -0.12 -1.12; Hf(s) -3.02 -0.07 -0.85; Hf(s) 2.04 1.08 -0.82; Hf(s) -0.88 2.41 -0.38; Hf(s) 1.46 -2.12 -0.44; Si(s) -1.24 -2.21 0.10"}}, "run_times": ["a search for a fragment's poses with the learned potential PET-MAD (58 atoms): 534 s on 16 vCPUs (AMD EPYC).", "a search for a step's saddles with the learned potential PET-MAD (58 atoms): 804 s on 16 vCPUs (AMD EPYC).", "rev-vdW-DF2 search for a saddle and its ends in our DFT code, with the learned potential PET-MAD choosing the steps, 2 runs (58 atoms): 388 to 2,811 s each on 16 vCPUs (AMD EPYC, Intel Xeon).", "rev-vdW-DF2 relaxation of a slab in our DFT code (48 atoms): 69 s on 16 vCPUs (Intel Xeon).", "rev-vdW-DF2 single point on a slab in our DFT code, with a search for lower electronic states, 3 runs (48 to 58 atoms): 46 to 213 s each on 16 vCPUs (AMD EPYC).", "r²SCAN+rVV10 single point on a slab in our DFT code, with a search for lower electronic states, 2 runs (48 to 58 atoms): 94 to 125 s each on 16 vCPUs (AMD EPYC).", "optB88-vdW single point on a slab in our DFT code, with a search for lower electronic states, 2 runs (48 to 58 atoms): 47 to 55 s each on 16 vCPUs (Intel Xeon).", "RPBE single point on a slab in our DFT code, with a search for lower electronic states, 2 runs (48 to 58 atoms): 33 to 70 s each on 16 vCPUs (AMD EPYC, Intel Xeon).", "searches for saddles and their ends with a learned potential, and not DFT (58 atoms): 36 s on one shared H100.", "rev-vdW-DF2 force constants of an adsorbate by finite differences in our DFT code, 2 runs (58 atoms): 541 to 547 s each on 16 vCPUs (AMD EPYC)."]}